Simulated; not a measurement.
{"formula": "LaPt2B", "space_group": "P6_222", "property": "surface energy and work function", "of": {"face": "(0 0 0 1)", "terminations": ["LaPt2, with B at 1.33 Å beneath it as cut", "B, with LaPt2 at 1.33 Å beneath it as cut"]}, "method": {"name": "r²SCAN on a slab", "program": "dft", "known_error": "In our r²SCAN tests, work functions were 0.2 eV too low on average and up to 0.7 (37 faces of 16 crystals), and five elements' mean surface energies within 21% of measurement; compounds' are untested."}, "notes": ["The surface stress is rough: in our test on one face of a metal, it went from 0.8 to 1.9 N/m with the mesh and the thickness.", "The cut breaks 15.0 La–Pt (3.14 Å), 7.5 La–B (3.08 Å), 7.5 La–La (3.84 Å) and 7.5 Pt–B (2.13 Å) bonds per nm², for the two new faces together.", "The slab's two sides differ, so its energy and stress are their means, and any pair of numbers is in the order of the terminations.", "The slab is bare and stoichiometric. A learned potential (PET-OMat) chose its cut and starting positions, from which r²SCAN relaxed it, with its middle held. A reconstruction may have been missed, and no other thickness was tried.", "The values leave out spin–orbit coupling."], "structure": {"cell": {"a": 5.553, "c": 7.978}, "sites": [["La", "3c", 0.5, 0, 0], ["Pt", "6i", 0.1544, 0.3088, 0], ["B", "3d", 0.5, 0, 0.5]], "relaxed_in": "r²SCAN", "starting_structure": "a measured one from the Crystallography Open Database", "slab": {"atoms": 24, "thickness_A": 16.0, "surface_cell": {"a": 5.55, "b": 5.55, "gamma": 120.0}}}, "values": {"mean_surface_energy_J_per_m2": 1.43, "work_function_eV": [3.35, 3.79], "mean_tensile_surface_stress_averaged_over_directions_N_per_m": 0.5, "outer_atoms_move_out_from_slab_middle_A": [{"La": 0.1, "Pt": -0.07}, {"B": -0.63}]}, "ground_state": {"method": "r²SCAN", "program": "dft", "energy_above_hull_meV_per_atom": 0, "magnetic_order": "none"}, "notes_on_the_results": {"notes": ["Another cut of this face gives 1.33 J/m²."]}, "run_times": {"this_property": ["The learned potential PET-OMat, first guess at the structure, which DFT may not use (12 atoms): 8 s on 4 vCPUs (AMD EPYC).", "The learned potential PET-OMat, screening and relaxations of candidate slabs, 4 runs (at most 112 atoms): from 55 s (1 face) to 3.2 min (13 faces) on 16 vCPUs, summing to 7.2 min.", "r²SCAN relaxation in a fixed cell, 6 runs (cell with vacuum): from 63 s (24 atoms, 49 k-points, 6 steps) to 4.4 min (72 atoms, 20 k-points, 5 steps) on 16 vCPUs (AMD EPYC), summing to 13 min.", "r²SCAN single point, 7 runs: from 50 s (24 atoms, 100 k-points, cell with vacuum) to 4.0 min (72 atoms, 35 k-points, cell with vacuum) on 16 vCPUs (AMD EPYC), summing to 13 min.", "r²SCAN single point, 4 runs: from 44 s (12 atoms, 900 k-points) to 2.8 min (24 atoms, 540 k-points) on 4 vCPUs, summing to 7.2 min.", "Together these used 9.4 vCPU-hours.", "These runs were for 6 cuts of its faces together."]}}